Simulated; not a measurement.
{"formula": "ZnMoO4", "space_group": "P-1", "property": "the electronic and static permittivities, Born charges and optical vibrations at Γ", "method": {"name": "the dielectric response, starting from the crystal as relaxed in HSE06+D3", "program": "our DFT code", "run_in": "HSE06+D3", "as_run": ["Our DFT code calculated the response to a field and the vibrations at Γ by perturbation theory in HSE06+D3, for the relaxed crystal. The force constants come from a coarser k-mesh than usual, and are corrected by the change that r²SCAN shows between the two."], "by_quantity": ["birefringence: HSE06+D3, of the electrons alone, at long wavelengths; in size", "refractive index: HSE06+D3, of the electrons alone, at long wavelengths"], "in_general": "Perturbation theory gives the electronic permittivity and, except in most magnets, the Born charges. Where it can't take the ground state's functional, another stands in. Harmonic vibrations give the ions' part. Against measurements, r²SCAN's electronic permittivity was typically 5% off (HSE06's 2%), at worst 31% high or 66% low, and the top frequency 3%. Across 120 crystals, r²SCAN's static permittivity was typically 4% off below 20, and 21% above. Our DFT code gives the electrons' response and force constants. A repeat uses VASP. Our own scripts take slopes where runs give only forces or Berry phases, impose symmetry and sum rules, find the modes, and apply Gonze and Lee's formulas."}, "notes": ["Our DFT code calculated the response to a field and the vibrations at Γ by perturbation theory in HSE06+D3, for the relaxed crystal. The force constants come from a coarser k-mesh than usual, and are corrected by the change that r²SCAN shows between the two."], "caution": "Some of these results are doubtful; see the notes after them.", "structure": {"cell": {"a": 6.919, "b": 8.322, "c": 9.592, "alpha": 96.67, "beta": 106.93, "gamma": 101.67}, "sites": [["Zn", "2i", 0.0309, 0.1108, 0.2858], ["Zn", "2i", 0.2539, 0.6955, 0.9099], ["Zn", "2i", 0.4663, 0.3073, 0.512], ["Mo", "2i", 0.0234, 0.2976, 0.6261], ["Mo", "2i", 0.2981, 0.3961, 0.1581], ["Mo", "2i", 0.4941, 0.0089, 0.2434], ["O", "2i", 0.0239, 0.1276, 0.7183], ["O", "2i", 0.0492, 0.2659, 0.141], ["O", "2i", 0.1406, 0.2707, 0.4837], ["O", "2i", 0.1538, 0.4817, 0.752], ["O", "2i", 0.2324, 0.699, 0.4593], ["O", "2i", 0.2508, 0.5617, 0.0739], ["O", "2i", 0.2663, 0.8681, 0.7618], ["O", "2i", 0.339, 0.9064, 0.0695], ["O", "2i", 0.3512, 0.1341, 0.3185], ["O", "2i", 0.4369, 0.2908, 0.0717], ["O", "2i", 0.4456, 0.4743, 0.3483], ["O", "2i", 0.4502, 0.1372, 0.6482]], "relaxed_in": "HSE06+D3", "starting_structure": "a measured one from the Crystallography Open Database"}, "values": {"electronic_permittivity": 3.32, "static_permittivity": 8.4, "refractive_index": 1.821, "birefringence": 0.05, "lowest_optical_vibration_at_Γ_in_cm⁻¹": 53, "highest_vibration_at_Γ_without_the_longitudinal_shift_in_cm⁻¹": 1042, "highest_vibration_at_Γ_with_the_longitudinal_shift_in_cm⁻¹": 1050}, "notes_on_the_results": {"notes": ["Electronic permittivity ε∞, with the ions held: principal values of 3.22, 3.34 and 3.40, with a mean of 3.32. Well below the gap and above the vibrations, the mean gives a refractive index of 1.821, and the birefringence is 0.050.", "Born charges in e, as means over directions, with their range over an element's sites: Zn +2.63 to +3.09, Mo +4.01 to +4.35, O −2.05 to −1.54.", "Static permittivity, with the ions free and the cell held: principal values of 7.32, 8.49 and 9.25, with a mean of 8.35. Of the 5.04 that the ions add to the mean, 0.75 comes from the vibration at 159 cm⁻¹ (kinetic energy 46% Zn and 45% O) and 0.46 from that at 163 cm⁻¹ (58% Zn and 34% O). The lowest vibration that adds 0.1 or more is at 129 cm⁻¹ (43% Zn, 40% O and 17% Mo), and adds 0.24. The polar vibrations' mean frequency, weighted by what each adds and taken over inverse squares, is 193 cm⁻¹. That leaves out those under 100 cm⁻¹, which together add only 0.09.", "Optical vibrations at Γ, without the longitudinal shift, run from 53 to 1042 cm⁻¹, and number 105. The lowest one's kinetic energy is 38% O, 37% Mo and 25% Zn, and the highest one's 90% O and 10% Mo. With the field that a long polar wave brings, the highest frequency in any direction is 1050 cm⁻¹."], "on_the_method": {"caveats": ["D3's coefficients change steeply with this crystal's size, which may have given it a false cell, energy, modulus or magnetic order."]}}, "run_times": {"this_calculation": ["Our DFT code, HSE06+D3 DFPT Γ-point phonons with their ground state (36 atoms, 12 k-points): 24 min on 32 vCPUs (AMD EPYC).", "Our DFT code, r²SCAN DFPT Γ-point phonons with their ground state, 2 runs (36 atoms): 94 s (24 k-points) and 1.8 min (12 k-points) on 16 vCPUs.", "Our DFT code, HSE06 single point (36 atoms, 8 k-points): 39 s on 16 vCPUs (Intel Xeon).", "Our DFT code, HSE06 DFPT permittivity and Born charges with their ground state (36 atoms, 8 k-points): 6.8 min on 32 vCPUs (Intel Xeon).", "Together these used 18 vCPU-hours."]}}